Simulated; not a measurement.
{"formula": "Sc2(SO3)3", "space_group": "P6_3/m", "property": "dielectric response", "method": {"name": "r²SCAN perturbation theory, at 0 K", "program": "dft", "known_error": "In our tests against measurements, in r²SCAN, electronic permittivities under 5, in transition metals' compounds, were typically 10% off (4 crystals), and static ones under 20 were 4% off (85, mostly measured at room temperature)."}, "notes": ["The indices and the reflectance, at normal incidence, hold well below the gap and above the vibrations, and the polarisability is by Clausius and Mossotti's relation. A single permittivity is a mean over directions, and the single index and the reflectance follow from the mean electronic permittivity. The principal indices are listed lowest first, and the birefringence is their spread.", "Tensors have x along a and y in the plane of a and b, and a Born tensor is that of the atom at its site's listed position, with a row for each direction of the field. An element's sites are numbered in the structure's order.", "The listed frequencies are harmonic, at Γ and transverse, with each degenerate set given once. Stability away from Γ wasn't calculated.", "The remaining notes are on the crystal's structure and ground state.", "The gap in r²SCAN is typically 20 to 30% too narrow, by our tests."], "values": {"static_permittivity": 7.61, "electronic_permittivity": 2.97, "ionic_permittivity": 4.64, "refractive_index": 1.72, "principal_refractive_indices": [1.693, 1.693, 1.778], "birefringence": 0.085, "reflectance_below_the_gap": 0.07, "electronic_polarisability_Å3_per_formula_unit": 20.2, "static_permittivity_tensor": [[7.05, 0, 0], [0, 7.05, 0], [0, 0, 8.71]], "electronic_permittivity_tensor": [[2.87, 0, 0], [0, 2.87, 0], [0, 0, 3.16]], "born_charges_e": [{"site": "Sc", "mean": 4.07, "tensor": [[3.82, -0.36, 0], [0.36, 3.82, 0], [0, 0, 4.57]]}, {"site": "S", "mean": 2.9, "tensor": [[1.55, -0.18, 0], [-0.64, 3.76, 0], [0, 0, 3.37]]}, {"site": "O1", "mean": -2.06, "tensor": [[-1.57, -1.89, 0], [-0.79, -2.8, 0], [0, 0, -1.8]]}, {"site": "O2", "mean": -1.78, "tensor": [[-2.3, 0.18, 1.22], [-0.39, -0.72, 0.37], [1.61, -0.22, -2.31]]}], "infrared_active_frequencies_cm-1": [179, 205, 219, 224, 341, 345, 455, 517, 587, 783, 993, 1015], "permittivity_that_each_adds": [0.16, 0.66, 0.02, 0.44, 0.84, 1.4, 0.04, 0.14, 0.05, 0.51, 0.27, 0.11], "other_optical_frequencies_cm-1": [64, 69, 79, 111, 115, 116, 119, 135, 158, 166, 186, 189, 209, 211, 218, 218, 233, 277, 330, 333, 361, 362, 369, 400, 458, 465, 484, 507, 521, 525, 598, 605, 611, 774, 830, 918, 921, 924, 1017, 1047, 1049, 1091], "highest_polar_longitudinal_frequency_cm-1": 1131}, "structure": {"cell": {"a": 8.07, "c": 7.599}, "sites": [["Sc", "4f", "1/3", "2/3", 0.0425], ["S", "6h", 0.3162, 0.0345, 0.25], ["O", "6h", 0.1306, 0.4973, 0.25], ["O", "12i", 0.1516, 0.7259, 0.5903]], "relaxed_in": "r²SCAN", "starting_structure": "a guess, made by putting other elements into another crystal's structure, and relaxing or resizing it with learned potentials"}, "ground_state": {"method": "r²SCAN", "program": "dft", "energy_above_hull_meV_per_atom": 107, "magnetic_order": "none"}, "notes_on_the_results": {"notes": ["Of the 4.64 that the ions add to the mean permittivity, 1.40 comes from the vibration at 345 cm⁻¹ (kinetic energy 48% Sc and 43% O), 0.84 from that at 341 cm⁻¹ (47% Sc, 40% O and 13% S) and 0.66 from that at 205 cm⁻¹ (71% O, 17% S and 12% Sc). The lowest vibration that adds 0.1 or more is at 179 cm⁻¹ (89% O and 11% Sc), and adds 0.16. The polar vibrations' mean frequency, weighted by what each adds and taken over inverse squares, is 302 cm⁻¹.", "The lowest optical vibration's kinetic energy is 81% O and 13% S, and the highest one's 76% O and 23% S.", "The structure's symmetry forbids piezoelectricity."]}, "run_times": {"this_property": ["r²SCAN DFPT Γ-point phonons, permittivity and Born charges with their ground state (28 atoms, 3×3×3 k-mesh, further k-points of its own for the field's response): 48 s on 16 vCPUs (Intel Xeon)."]}}